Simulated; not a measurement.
{"material": "amorphous SiO₂/largely crystalline HfO₂ with an oxide layer of 75% Zr and 25% Y", "family": "dipole layers between amorphous silica and largely crystalline hafnia", "design": {"dopant": "Y", "codopant": "Zr", "share": 75}, "added_cations_1e14_per_cm2": {"Y": 1.81, "Zr": 5.44}, "method": "Learned potentials made this structure. NEP89 quenched the two films, and PET-MAD relaxed them, and then, with every mass set to 25 u, melted the middle of the stack at 5000 K, held it at 3200 K for 4.5 ps, cooled it to 1400 K in 9 ps and then to 100 K, and relaxed it. r²SCAN at 500 eV (PAW, Γ point, dipole correction) then relaxed it for up to 12 steps, towards 0.12 eV/Å. Atoms tagged 0 stayed where the potentials put them, and those tagged 2 moved as one body. The undoped stacks' and crystalline oxides' values were calculated beforehand in the DFT code, with the same PAW files. A threshold shift is the vacuum step of a blank, which is the same stack with a layer of HfO₂, less this stack's.", "check_against_measurements": "This method missed its check: for six elements, differences between mean shifts were 0.32 V off, where 0.25 was allowed and predicting no change gives 0.44. That supports a large change's direction, and not its size. The other quantities are unchecked. Measured with Y alone, in other stacks: −0.14 V for 0.1 nm of its oxide, and −0.22 V for 0.7 nm (Zheng et al., IEEE Transactions on Electron Devices, 2022). No measured shift was compared for Zr.", "limits": "There is no silicon channel, gate metal or fixed charge, and the layer was put at the interface by hand. The potentials have no explicit long-range electrostatics. PET-MAD's energies favour large dipoles more than r²SCAN's do, so it probably exaggerates differences between layers. The slab's free faces can set its gap. The melt's height is fixed by an assumed volume for each oxide, which the added thickness mostly repeats.", "note": "This is one small glass. Its step scatters from glass to glass by 0.6 to 1.2 V, depending on the layer, so only the mean of many is a prediction. A state's shares are as the DFT code divides it among the atoms, and another division would give other shares.", "zero_of_the_shifts": "The blank only adds HfO₂ to HfO₂, which should shift nothing, yet its vacuum step lies 0.26 ± 0.05 V from that of the stack with no layer, for an unknown cause. So the zero of these shifts is unsure by about that much, and those from the blank were mostly more negative than the measured ones. This layer's mean shift is negative from the blank and positive from the stack with no layer, so the calculation doesn't show which way it moves a threshold.", "threshold_shift_of_all_cells_V": {"mean": -0.12, "standard_error": 0.061, "cells": 127, "mean_from_the_stack_with_no_layer": 0.141}, "r2SCAN": {"vacuum_step_hafnia_less_silica_eV": -1.669, "slab_gap_eV": 3.631, "highest_filled_state_shares": {"Si": 0.04, "O": 0.95, "Hf": 0.0, "Zr": 0.01, "Y": 0.0}, "lowest_empty_state_shares": {"Si": 0.0, "O": 0.46, "Hf": 0.54, "Zr": 0.0, "Y": 0.0}, "threshold_shift_V": 0.276, "largest_force_left_eV_per_angstrom": 0.083, "dopants": {"Y": {"effective_coordination_number": 5.6, "oxygen_bond_angstrom": 2.292, "share_of_its_oxygens_on_Si": 0.54, "share_of_its_oxygens_on_Hf": 0.46}, "Zr": {"effective_coordination_number": 4.97, "oxygen_bond_angstrom": 2.053, "share_of_its_oxygens_on_Si": 0.54, "share_of_its_oxygens_on_Hf": 0.38}}, "Si_O_Si_bridges": 40, "oxygens_on_one_Si": 16, "O_O_bonds": 0}, "structure_from_the_learned_potentials": {"cell_angstrom": [10.5, 10.5, 29.0], "elements": "Si O O O O O O O O O Si Si O Si O O O O O Si O O Si Si Si O O Si O O O O O Si Si Si Si O O O Si O Si O O Si O Si O O O O O O O Si Si O O Si O Si Si O O Si O O O O O Si Hf Hf O Hf Hf O O O Hf O Hf O O O O O O O O O O O Hf Hf O O O O O O O O O O O Hf O O O Hf O Hf Hf O Hf O O Hf O Hf Hf O O Hf O O Hf O O Hf Hf O Hf O O O Hf O Hf O O Hf O O O O O O O Zr Zr Y O O Zr O Zr Zr O O O Zr O Y O", "tags": "01001000000011111010000110011010001111010101011010101011001001100001111011121212221222222221112211222112122112121211121212221112211121211112122111111111111111111111111", "positions_angstrom": [[1.001, 0.464, 6.23], [0.491, 9.367, 10.099], [0.733, 9.462, 5.603], [10.414, 1.648, 5.888], [2.486, 9.05, 11.644], [9.079, 9.995, 8.567], [3.467, 5.588, 7.442], [7.79, 6.24, 5.242], [2.524, 7.428, 5.616], [0.857, 7.606, 7.554], [3.625, 1.691, 6.693], [9.263, 5.832, 5.824], [7.572, 2.691, 10.542], [3.846, 9.947, 11.737], [6.469, 1.601, 12.958], [3.672, 3.358, 12.009], [8.762, 6.566, 11.426], [1.061, 4.887, 7.791], [0.314, 0.18, 12.335], [0.24, 6.236, 8.184], [2.949, 3.075, 7.18], [9.174, 3.035, 7.921], [0.988, 7.881, 5.952], [9.482, 5.418, 10.556], [4.162, 3.563, 10.527], [4.939, 6.402, 5.293], [7.831, 2.153, 5.863], [7.292, 2.829, 12.223], [0.098, 6.28, 9.762], [4.55, 7.909, 7.374], [4.844, 2.21, 9.876], [6.599, 3.22, 7.921], [0.977, 0.293, 7.835], [2.572, 4.368, 8.054], [5.533, 4.689, 14.127], [0.007, 0.036, 9.093], [5.074, 6.333, 10.929], [7.61, 8.908, 10.411], [10.41, 6.859, 5.232], [6.28, 6.988, 11.92], [3.802, 6.824, 6.408], [8.365, 4.807, 9.553], [9.294, 2.764, 6.298], [4.291, 3.737, 14.455], [5.089, 1.95, 6.026], [7.676, 7.751, 11.532], [2.896, 4.035, 9.585], [7.906, 3.385, 8.898], [10.221, 4.346, 11.512], [3.947, 0.714, 7.927], [3.388, 0.819, 12.364], [9.305, 6.053, 7.448], [10.396, 1.437, 9.895], [6.349, 5.993, 7.403], [5.275, 4.774, 10.468], [6.285, 1.02, 14.5], [7.565, 9.588, 8.897], [6.233, 4.165, 5.467], [0.419, 8.064, 12.548], [6.339, 5.727, 5.797], [6.504, 0.295, 8.672], [4.971, 0.74, 9.196], [0.878, 9.32, 11.669], [2.498, 0.951, 5.782], [7.126, 8.416, 7.878], [6.422, 2.822, 6.334], [9.533, 4.225, 5.572], [6.546, 4.152, 12.909], [5.503, 7.196, 9.63], [3.674, 6.56, 11.61], [4.543, 10.118, 10.285], [5.906, 7.376, 8.109], [3.105, 5.774, 18.516], [5.409, 3.71, 19.452], [4.738, 8.48, 15.578], [8.886, 7.141, 23.34], [10.331, 5.605, 18.511], [1.883, 8.396, 21.755], [3.445, 10.12, 20.115], [1.886, 0.421, 21.95], [3.635, 9.808, 22.239], [5.385, 8.396, 21.757], [5.35, 8.889, 19.247], [0.139, 5.992, 23.763], [3.635, 3.185, 23.71], [8.886, 5.669, 21.954], [0.136, 8.431, 23.712], [5.384, 3.145, 21.754], [7.132, 3.184, 23.709], [7.135, 8.434, 23.715], [3.637, 0.745, 23.764], [2.274, 1.715, 15.741], [6.285, 7.643, 17.966], [1.354, 6.838, 18.997], [3.636, 4.556, 22.239], [0.136, 9.806, 22.242], [1.35, 1.771, 18.687], [9.613, 3.284, 17.798], [0.136, 3.183, 23.708], [7.135, 0.744, 23.768], [1.886, 3.146, 21.754], [7.22, 4.328, 20.168], [7.135, 1.826, 15.704], [3.636, 5.994, 23.766], [1.529, 4.589, 17.709], [8.885, 8.396, 21.757], [5.388, 0.42, 21.95], [0.126, 4.394, 13.637], [5.487, 10.384, 17.914], [5.384, 5.67, 21.95], [9.806, 8.029, 15.729], [7.135, 9.807, 22.244], [0.346, 9.758, 20.097], [1.887, 7.141, 23.337], [7.137, 0.856, 17.566], [8.801, 2.659, 12.87], [8.948, 9.421, 19.549], [8.885, 0.42, 21.954], [8.792, 5.706, 17.206], [5.386, 1.892, 23.337], [6.918, 2.74, 18.292], [8.885, 1.892, 23.339], [5.385, 7.142, 23.34], [7.134, 5.995, 23.764], [3.589, 4.518, 20.112], [2.63, 1.636, 20.062], [7.034, 9.498, 20.153], [0.136, 0.744, 23.764], [1.887, 1.893, 23.337], [10.211, 4.448, 20.068], [8.548, 1.027, 19.233], [2.016, 8.729, 19.36], [7.134, 4.557, 22.239], [8.066, 8.358, 12.993], [0.137, 4.557, 22.238], [4.255, 2.103, 19.214], [8.334, 9.68, 17.593], [3.378, 6.431, 16.671], [8.671, 2.999, 19.57], [1.888, 5.671, 21.947], [1.064, 2.783, 16.948], [3.632, 8.435, 23.709], [8.885, 3.146, 21.755], [8.304, 7.708, 16.998], [4.726, 9.058, 12.751], [3.779, 7.578, 19.346], [5.061, 5.104, 18.078], [4.964, 6.258, 14.133], [2.293, 9.215, 14.569], [1.071, 6.041, 13.964], [7.149, 7.268, 15.429], [10.39, 2.002, 11.776], [5.315, 6.486, 16.427], [8.313, 3.946, 15.974], [6.327, 4.758, 15.564], [8.987, 5.392, 14.19], [6.11, 8.317, 14.017], [2.379, 9.494, 17.622], [3.218, 2.258, 13.691], [9.668, 7.31, 13.97], [6.874, 10.044, 14.674], [1.255, 2.759, 13.048], [4.678, 0.961, 14.823], [3.311, 10.024, 15.886], [10.431, 3.405, 15.374], [2.808, 7.384, 13.408], [9.321, 7.563, 18.852]]}, "structure_after_r2SCAN": {"cell_angstrom": [10.5, 10.5, 29.0], "elements": "Si O O O O O O O O O Si Si O Si O O O O O Si O O Si Si Si O O Si O O O O O Si Si Si Si O O O Si O Si O O Si O Si O O O O O O O Si Si O O Si O Si Si O O Si O O O O O Si Hf Hf O Hf Hf O O O Hf O Hf O O O O O O O O O O O Hf Hf O O O O O O O O O O O Hf O O O Hf O Hf Hf O Hf O O Hf O Hf Hf O O Hf O O Hf O O Hf Hf O Hf O O O Hf O Hf O O Hf O O O O O O O Zr Zr Y O O Zr O Zr Zr O O O Zr O Y O", "tags": "01001000000011111010000110011010001111010101011010101011001001100001111011121212221222222221112211222112122112121211121212221112211121211112122111111111111111111111111", "positions_angstrom": [[1.001, 0.464, 6.23], [0.526, 9.327, 10.062], [0.733, 9.462, 5.603], [10.414, 1.648, 5.888], [2.542, 9.018, 11.606], [9.079, 9.995, 8.567], [3.467, 5.588, 7.442], [7.79, 6.24, 5.242], [2.524, 7.428, 5.616], [0.857, 7.606, 7.554], [3.625, 1.691, 6.693], [9.263, 5.832, 5.824], [7.588, 2.688, 10.489], [3.885, 9.935, 11.706], [6.49, 1.624, 12.861], [3.767, 3.365, 11.973], [8.813, 6.534, 11.42], [1.061, 4.887, 7.791], [0.363, 0.092, 12.337], [0.24, 6.236, 8.184], [2.949, 3.075, 7.18], [9.174, 3.035, 7.921], [0.988, 7.881, 5.952], [9.516, 5.386, 10.532], [4.207, 3.573, 10.479], [4.939, 6.402, 5.293], [7.831, 2.153, 5.863], [7.345, 2.837, 12.156], [0.126, 6.276, 9.763], [4.55, 7.909, 7.374], [4.871, 2.217, 9.839], [6.599, 3.22, 7.921], [0.977, 0.293, 7.835], [2.572, 4.368, 8.054], [5.635, 4.714, 14.074], [0.015, 0.012, 9.088], [5.124, 6.316, 10.906], [7.63, 8.899, 10.393], [10.41, 6.859, 5.232], [6.346, 6.961, 11.878], [3.802, 6.824, 6.408], [8.371, 4.815, 9.542], [9.294, 2.764, 6.298], [4.389, 3.772, 14.407], [5.089, 1.95, 6.026], [7.734, 7.725, 11.483], [2.914, 4.043, 9.584], [7.906, 3.385, 8.898], [10.254, 4.3, 11.464], [3.947, 0.714, 7.927], [3.415, 0.802, 12.334], [9.305, 6.053, 7.448], [10.416, 1.401, 9.91], [6.349, 5.993, 7.403], [5.333, 4.77, 10.408], [6.392, 1.04, 14.402], [7.565, 9.588, 8.897], [6.233, 4.165, 5.467], [0.491, 7.975, 12.473], [6.339, 5.727, 5.797], [6.504, 0.295, 8.672], [4.98, 0.744, 9.178], [0.931, 9.257, 11.625], [2.498, 0.951, 5.782], [7.126, 8.416, 7.878], [6.422, 2.822, 6.334], [9.533, 4.225, 5.572], [6.628, 4.171, 12.846], [5.5, 7.218, 9.625], [3.736, 6.508, 11.612], [4.563, 10.116, 10.254], [5.906, 7.376, 8.109], [3.293, 5.84, 18.375], [5.643, 3.794, 19.289], [4.939, 8.547, 15.546], [9.133, 7.243, 23.173], [10.543, 5.69, 18.348], [2.129, 8.497, 21.588], [3.691, 10.194, 19.96], [2.133, 0.522, 21.783], [3.882, 9.909, 22.072], [5.632, 8.497, 21.59], [5.577, 8.941, 19.143], [0.385, 6.093, 23.596], [3.882, 3.286, 23.544], [9.132, 5.77, 21.787], [0.382, 8.533, 23.545], [5.63, 3.246, 21.587], [7.378, 3.285, 23.543], [7.382, 8.535, 23.548], [3.883, 0.846, 23.597], [2.411, 1.728, 15.635], [6.514, 7.704, 17.862], [1.567, 6.906, 18.865], [3.882, 4.658, 22.072], [0.382, 9.908, 22.075], [1.573, 1.874, 18.578], [9.838, 3.359, 17.686], [0.383, 3.284, 23.541], [7.381, 0.846, 23.602], [2.133, 3.248, 21.587], [7.452, 4.424, 20.006], [7.26, 1.853, 15.582], [3.883, 6.095, 23.599], [1.734, 4.658, 17.539], [9.131, 8.497, 21.59], [5.634, 0.521, 21.783], [0.228, 4.38, 13.548], [5.694, 10.43, 17.81], [5.631, 5.772, 21.784], [9.993, 8.02, 15.606], [7.382, 9.908, 22.077], [0.578, 9.852, 19.944], [2.134, 7.242, 23.17], [7.319, 0.911, 17.448], [8.835, 2.613, 12.827], [9.186, 9.522, 19.378], [9.131, 0.521, 21.788], [8.954, 5.758, 17.098], [5.633, 1.993, 23.171], [7.156, 2.837, 18.12], [9.132, 1.993, 23.172], [5.632, 7.243, 23.173], [7.38, 6.096, 23.597], [3.815, 4.575, 19.96], [2.884, 1.726, 19.905], [7.28, 9.59, 19.996], [0.383, 0.845, 23.598], [2.133, 1.994, 23.17], [10.452, 4.549, 19.914], [8.757, 1.114, 19.084], [2.236, 8.787, 19.249], [7.381, 4.658, 22.072], [8.147, 8.378, 12.909], [0.383, 4.658, 22.071], [4.5, 2.18, 19.034], [8.551, 9.766, 17.422], [3.56, 6.489, 16.54], [8.895, 3.084, 19.428], [2.135, 5.772, 21.78], [1.237, 2.848, 16.82], [3.878, 8.536, 23.542], [9.131, 3.247, 21.588], [8.491, 7.768, 16.882], [4.811, 9.063, 12.689], [3.996, 7.637, 19.208], [5.273, 5.197, 17.954], [5.089, 6.292, 14.091], [2.444, 9.198, 14.503], [1.15, 6.011, 13.925], [7.341, 7.302, 15.306], [10.441, 1.914, 11.797], [5.506, 6.548, 16.335], [8.439, 3.963, 15.913], [6.463, 4.789, 15.487], [9.072, 5.344, 14.104], [6.212, 8.349, 13.93], [2.535, 9.568, 17.518], [3.316, 2.274, 13.634], [9.696, 7.273, 13.881], [7.014, 10.08, 14.526], [1.342, 2.728, 12.978], [4.8, 0.988, 14.756], [3.463, 10.052, 15.789], [10.543, 3.387, 15.272], [2.86, 7.343, 13.384], [9.555, 7.656, 18.697]]}, "run_times": ["melt and quench of 2 cells with the learned potential PET-MAD, 64 runs (167 atoms): 2,131 to 6,857 s each on 4 vCPUs (AMD EPYC, Intel Xeon).", "r²SCAN relaxation, 127 runs (167 atoms): 118 to 1,053 s each on 16 vCPUs (AMD EPYC, Intel Xeon).", "HSE06 single point, 4 runs (167 atoms): 379 to 1,100 s each on 16 vCPUs (AMD EPYC)."]}